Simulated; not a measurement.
{"formula": "CaLa9Y2", "space_group": "P4/mmm", "property": "magnetic ground state among collinear orders", "method": {"name": "r²SCAN", "program": "dft", "known_error": "On metals with no moment on V to Ni or in an f shell in our tests, it told rightly whether a magnet has a net moment or is an antiferromagnet in 4 of 7, gave moments to 7 of 18 that have no magnetic order, and made weak magnets' moments several times too large. Its competing phases and elements may have used any of our builds. Put on one zero, their energies agreed within 0.13 meV per atom in nine of ten, but about one magnetic run in fifty ended in another state."}, "notes": ["The moments are spins alone, and a site's is that within a sphere whose radius is about 0.4 of its atom's shortest bond.", "A label such as La1 counts that element's sites, in the structure's order.", "r²SCAN can give a metal moments that are too large, or that the real one lacks, and can choose the wrong order."], "caution": "Some of these results are doubtful; see the notes after them.", "values": {"magnetic_order": "antiferromagnetic", "kind_of_order_is_decided_in_this_method": true, "net_moment_μB_per_formula_unit": 0.0, "site_moments_μB": {"La1": [0.73, -0.73]}, "list_of_orders": [{"order": "the ground state's order (spins opposed in all of the La1–La1 pairs at 5.30 Å)", "energy_meV_per_magnetic_atom": -392}, {"order": "another order", "energy_meV_per_magnetic_atom": -176}, {"order": "parallel spins", "energy_meV_per_magnetic_atom": 0}, {"order": "no moments", "energy_meV_per_magnetic_atom": 74}]}, "structure": {"cell": {"a": 5.338, "c": 16.207}, "sites": [["Ca", "1a", 0, 0, 0], ["La", "1c", 0.5, 0.5, 0], ["La", "2e", 0, 0.5, 0.5], ["La", "2h", 0.5, 0.5, 0.3362], ["La", "4i", 0, 0.5, 0.1739], ["Y", "2g", 0, 0, 0.3352]], "relaxed_in": "r²SCAN", "starting_structure": "a calculated one from the Alexandria database"}, "ground_state": {"method": "r²SCAN", "program": "dft", "energy_above_hull_meV_per_atom": 0}, "notes_on_the_results": {"notes": ["By their coarse meshes of k-points, the list's energies can be several meV off.", "Spins are opposed in all of the La1–La1 pairs at 5.34 Å and in none at 7.55 Å. The spins form alternating (110) layers, 3.8 Å apart.", "This is the lowest state found from six collinear starts. The list's distances and energies, per magnetic atom, are from rougher runs with fewer k-points, on the structure relaxed from parallel spins. With the two compared states relaxed and with the full k-points, this state lies 455 meV per magnetic atom below parallel spins. The atoms that count as magnetic here are 1/9 of the La."]}}